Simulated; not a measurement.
{"formula": "BiAlSeCl4", "space_group": "I-4", "property": "electric field gradients and quadrupole couplings", "method": {"name": "r²SCAN+rVV10", "program": "dft", "known_error": "In our tests on 74 crystals, 83 quadrupole couplings of various elements lay typically 10% from the measured ones, and within 25% four times in five, though small ones can be far off."}, "notes": ["The gradients are for atoms at rest. Vzz is the tensor's principal value of largest size. A coupling is the size of eQVzz/h, for the isotope's tabulated quadrupole moment Q (Stone, IAEA, INDC(NDS)-0833, 2021, and for Bi arXiv:2503.19488). A site's number counts its element's sites in the structure's order. The gradients are calculated with harder PAW data than usual, which can change the gradients at elements other than Bi by about a tenth.", "Spin–orbit coupling is left out, which can move the gradients at and beside Bi. In our tests it moved some heavy elements' by next to nothing, and Bi's in Bi₂Se₃ by over half.", "The remaining notes are on the crystal's structure and ground state.", "Without spin–orbit coupling, the gap in r²SCAN+rVV10 of a compound of Pb, Bi or Po can be far wider than the real one, as it is in PbTe and Bi₂Te₃.", "With spin–orbit coupling a gap in r²SCAN+rVV10 is usually too narrow, so it needn't be nearer the real one than the gap without."], "caution": "Some of these results are doubtful; see the notes after them.", "structure": {"cell": {"a": 11.931, "c": 11.15}, "sites": [["Bi", "8g", 0.061, 0.1589, 0.1206], ["Al", "8g", 0.0721, 0.3025, 0.4629], ["Se", "8g", 0.0561, 0.1483, 0.8679], ["Cl", "8g", 0.0519, 0.1359, 0.3873], ["Cl", "8g", 0.0848, 0.6326, 0.5191], ["Cl", "8g", 0.1073, 0.6515, 0.1818], ["Cl", "8g", 0.1822, 0.2999, 0.6158]], "relaxed_in": "r²SCAN+rVV10", "starting_structure": "a measured one from the Crystallography Open Database"}, "values": {"sites": {"Bi": {"Vzz_1e21_V_per_m2": -25.7, "asymmetry": 0.23, "Vzz_axis": "at 43° to its shortest bond (to Se)", "isotope": "209Bi", "quadrupole_coupling_size_MHz": 262, "highest_NQR_line_MHz": 43.5}, "Al": {"Vzz_1e21_V_per_m2": -1.13, "asymmetry": 0.87, "isotope": "27Al", "quadrupole_coupling_size_MHz": 4.0, "highest_NQR_line_MHz": 1.08}, "Se": {"Vzz_1e21_V_per_m2": 5.72, "asymmetry": 0.46}, "Cl1": {"Vzz_1e21_V_per_m2": 10.8, "asymmetry": 0.64, "isotope": "35Cl", "quadrupole_coupling_size_MHz": 21.4, "highest_NQR_line_MHz": 11.4}, "Cl2": {"Vzz_1e21_V_per_m2": 13.0, "asymmetry": 0.12, "isotope": "35Cl", "quadrupole_coupling_size_MHz": 25.6, "highest_NQR_line_MHz": 12.8}, "Cl3": {"Vzz_1e21_V_per_m2": 10.9, "asymmetry": 0.62, "isotope": "35Cl", "quadrupole_coupling_size_MHz": 21.5, "highest_NQR_line_MHz": 11.4}, "Cl4": {"Vzz_1e21_V_per_m2": 12.1, "asymmetry": 0.43, "isotope": "35Cl", "quadrupole_coupling_size_MHz": 23.8, "highest_NQR_line_MHz": 12.3}}}, "ground_state": {"method": "r²SCAN+rVV10", "program": "dft", "energy_above_hull_meV_per_atom": 5, "magnetic_order": "none"}, "notes_on_the_results": {"notes": ["By Löwdin's projections, Bi's p orbital along the axis of Vzz holds 0.78 electrons, and the two across it 0.68 each on average. These counts move charge from anions to cations, so they compare only between sites with like neighbours, and to about 0.03 electron. In our tests an imbalance of under 0.2 electron followed the gradient poorly.", "Where the asymmetry is near 1, Vzz's sign and axis say little."]}, "run_times": {"this_property": ["r²SCAN+rVV10 single point with electric field gradients (28 atoms, 4×4×4 k-mesh, 800 eV cutoff): 1.8 min on 16 vCPUs (AMD EPYC).", "r²SCAN+rVV10 single point (28 atoms, 4×4×4 k-mesh): 28 s on 16 vCPUs (AMD EPYC).", "Together these used 35 vCPU-minutes."]}}